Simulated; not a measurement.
{"formula": "CsNa2Fe3(P2O7)2Cl", "space_group": "C2/c", "property": "orbital make-up of the electronic states", "method": {"name": "r²SCAN+U (U = 2.5 eV on Fe), with Löwdin's projections of the states", "program": "our DFT code", "known_error": "In our tests on eleven compounds of Cr to Ni, VASP's U, which acts on other orbitals than our DFT code's, gave the d states 1 to 9 points more of the valence edge, in one made the lowest empty state another band's, and moved the d states' centre up by up to 0.4 eV and the anion's p down by up to 0.6 in the five where those were compared, while another choice of orbitals often changes a share by 10 to 60% of itself."}, "notes": ["Our DFT code projects the states on free atoms' orbitals, made orthogonal by Löwdin's method, and our own script averages over energy, so counts and shares are approximate.", "A shell's centre is the mean energy of the middle 80% of its filled states, over all its element's atoms, and its marks are the means around their 10% and 90% points. Its count includes its share of the bonds, so a formally empty shell has one too.", "Energies are from the valence-band top, and states are counted down to −12 eV, or −17 for Cs 5p. A shell may have gaps between its marks, so its centre is a mean and needn't be a level. Weight in a distant band can pull a mark far out, and the centre too.", "The U lowers the filled states of the shell that it acts on and raises the empty ones, so these figures depend on its size.", "The shares of the highest filled and the lowest empty state are means over any states that are degenerate with them. Those within 0.3 eV can differ, since a flatter band nearby can outweigh that state.", "The rest of the states lies in shells that aren't named, such as most elements' outer s, or in no orbital, as between the atoms. Most metals' empty p shells aren't projected on, so their neighbours' counts and shares take in part of that weight.", "The empty d shell of Cs isn't projected on, so the other atoms' shares take in part of that weight.", "These states are calculated without spin–orbit coupling, which would split Cs 5p.", "The remaining notes are on the crystal's structure and ground state.", "In our tests on oxides, the gap in r²SCAN with a U missed measured ones by 0.5 eV on average, and was about as often too wide as too narrow.", "r²SCAN+U can choose the wrong magnetic order, or give one to a crystal that really has none."], "caution": "Some of these results are doubtful; see the notes after them.", "values": {"filled_shells": {"Cs 5p": {"electrons_per_atom": 6.0, "centre_eV": -7.46, "lower_mark_eV": -7.9, "upper_mark_eV": -6.0}, "Fe 3d": {"electrons_per_atom": 6.2, "centre_eV": -3.24, "lower_mark_eV": -5.9, "upper_mark_eV": -0.3}, "P 3p": {"electrons_per_atom": 1.1, "centre_eV": -6.77, "lower_mark_eV": -10.2, "upper_mark_eV": -3.9}, "O 2p": {"electrons_per_atom": 5.1, "centre_eV": -4.44, "lower_mark_eV": -8.0, "upper_mark_eV": -2.1}, "Cl 3p": {"electrons_per_atom": 5.7, "centre_eV": -3.05, "lower_mark_eV": -5.0, "upper_mark_eV": -1.8}}, "shares_within_0.3_eV_of_the_valence_band_top_percent": {"Fe 3d": 91, "O 2p": 6, "Cl 3p": 1, "the rest": 1}, "shares_within_0.3_eV_of_the_conduction_band_bottom_percent": {"Fe 3d": 92, "O 2p": 3, "P 3p": 1, "the rest": 5}, "shares_of_the_highest_filled_state_percent": {"Fe 3d": 90, "O 2p": 8, "Cl 3p": 1, "the rest": 1}, "shares_of_the_lowest_empty_state_percent": {"Fe 3d": 69, "O 2p": 2, "P 3p": 1, "Cl 3p": 1, "the rest": 27}}, "structure": {"cell": {"a": 20.914, "b": 5.235, "c": 13.769, "beta": 118.62}, "sites": [["Cs", "4a", 0, 0, 0], ["Na", "8f", 0.221, 0.0349, 0.1517], ["Fe", "4e", 0, 0.5625, 0.25], ["Fe", "8f", 0.1543, 0.0111, 0.8432], ["P", "8f", 0.12, 0.4863, 0.6748], ["P", "8f", 0.1587, 0.4761, 0.4928], ["O", "8f", 0.0416, 0.4966, 0.6519], ["O", "8f", 0.1081, 0.4762, 0.0509], ["O", "8f", 0.119, 0.3714, 0.8859], ["O", "8f", 0.158, 0.1885, 0.4738], ["O", "8f", 0.155, 0.7754, 0.214], ["O", "8f", 0.1685, 0.2979, 0.2457], ["O", "8f", 0.2324, 0.4187, 0.0734], ["Cl", "4e", 0, 0.0375, 0.25]], "relaxed_in": "r²SCAN+U (U = 2.5 eV on Fe)", "starting_structure": "a measured one from the Crystallography Open Database"}, "ground_state": {"method": "r²SCAN+U", "program": "our DFT code", "energy_above_hull_meV_per_atom": 0, "magnetic_order": "antiferromagnetic"}, "notes_on_the_results": {"notes": ["What a shell has below the lowest energy that is counted, as in the 2s bands of N, O and F, is left out, so its count can be short. That limit may run through a band here, so the marks and centres of P 3p may depend on it.", "Cs 5p nowhere holds most of the states, so it has no band of its own.", "The remaining notes are on the crystal's structure and ground state.", "The electrons with a U may settle in several states, and this is the lowest that a search found in this cell."]}, "run_times": {"this_property": ["Our DFT code, r²SCAN+U single point with density of states (100 atoms, 3×3×3 k-mesh, 180-point k-mesh for the density of states, spin-polarised): 88 min on 16 vCPUs (AMD EPYC)."]}}